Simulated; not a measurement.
{"formula": "CePtBr6", "space_group": "C2/m", "property": "relaxed structure and formation energy", "method": {"name": "r²SCAN+rVV10", "program": "dft", "known_error": "On crystals of molecules or chains in our tests, it missed measured formation enthalpies by 0.07 eV per atom and volumes by 3% on average. Its competing phases and elements may have used any of our builds. Put on one zero, their energies agreed within 0.13 meV per atom in nine of ten, but about one magnetic run in fifty ended in another state."}, "notes": ["The values with spin–orbit coupling rest on a further run, with no atom moved. All the others leave it out.", "The hull is built from a list of measured and predicted phases of these elements, in the same method. Most of those were relaxed by a learned potential and then loosely by DFT, which in a few left the potential's cell as it was.", "In our tests the cohesive energies of 22 transition metals missed by 0.4 eV per atom on average, and a compound carries its elements' errors in proportion.", "A label such as Br1 counts that element's sites, in the structure's order.", "The formation energy is relative to fcc Ce, fcc Pt and solid Br₂.", "Our list of phases has no other structure of this formula, so none was compared.", "r²SCAN leaves the 4f electron of trivalent Ce at the Fermi level, which can make an insulator a metal. A partly filled 4f shell has several states in r²SCAN, and a calculation can end in one that is up to 0.1 eV per atom above the lowest.", "With spin–orbit coupling a gap in r²SCAN+rVV10 is usually too narrow, so it needn't be nearer the real one than the gap without."], "caution": "Some of these results are doubtful; see the notes after them.", "values": {"formation_energy_eV_per_atom": -1.135, "energy_above_hull_meV_per_atom": 119, "cohesive_energy_eV_per_atom": 3.55, "band_gap_eV": 0.51, "gap_is_direct": true, "least_direct_gap_eV": 0.51, "density_g_per_cm3": 5.25, "volume_Å3_per_atom": 32.19, "magnetic_order": "none", "formation_energy_with_spin_orbit_eV_per_atom": -1.128, "band_gap_with_spin_orbit_eV": 0.37, "least_direct_gap_with_spin_orbit_eV": 0.37, "dimensions_of_bonding": 1, "is_polar": false, "nearest_neighbours_Å": {"Pt–Br": 2.46, "Ce–Br": 2.69}, "neighbours": {"Ce": "6 Br (2 at 2.69 and 4 at 2.87 Å) and 2 Pt at 3.38 Å [CeBr₆ octahedron, angles 77 to 103°]", "Pt": "6 Br (4 at 2.46 and 2 at 3.39 Å) and 2 Ce at 3.38 Å [PtBr₄ square, angles 87 to 93°]", "Br1": "1 Ce at 2.69 Å and 1 Pt at 3.39 Å", "Br2": "1 Pt at 2.46 Å and 1 Ce at 2.87 Å"}, "lowest_mixture_of_other_formulas": [{"formula": "CeBr3", "space_group": "P6_3/m", "share_of_atoms": 0.5, "formation_energy_eV_per_atom": -2.185, "structure_is_from": "the Materials Project"}, {"formula": "PtBr3", "space_group": "R-3", "share_of_atoms": 0.5, "formation_energy_eV_per_atom": -0.322, "structure_is_from": "the Materials Project"}], "energy_above_that_mixture_meV_per_atom": 119}, "structure": {"cell": {"a": 7.028, "b": 11.042, "c": 6.751, "beta": 100.52}, "sites": [["Ce", "2a", 0, 0, 0], ["Pt", "2c", 0, 0, 0.5], ["Br", "4i", 0.3587, 0, 0.225], ["Br", "8j", 0.144, 0.1619, 0.7289]], "relaxed_in": "r²SCAN+rVV10", "before_relaxation": {"source": "a calculated one from the Alexandria database", "space_group": "C2/m", "cell": {"a": 7.927, "b": 11.639, "c": 7.045, "beta": 103.25}, "sites": [["Ce", "2a", 0, 0, 0], ["Pt", "2c", 0, 0, 0.5], ["Br", "4i", 0.3293, 0, 0.2176], ["Br", "8j", 0.1159, 0.1543, 0.7343]]}}, "notes_on_the_results": {"notes": ["DFT reaches this structure both by itself and after a learned potential has taken the relaxation's first steps. No distortion of lower symmetry was looked for, except any that an order of spins or orbitals brings, so the crystal may be unstable against one.", "With a gap as narrow as this crystal's, r²SCAN+rVV10 can put the wrong valley lowest, as it does in Ge.", "Through its 6 Br, Ce shares faces with 2 Pt. Through its 6 Br, Pt shares faces with 2 Ce.", "The strongest bonds, judged by their lengths, form chains, and the shortest contact between those is Br–Br at 3.75 Å.", "No moments survive from a start with parallel spins.", "The band gap is direct, at a point near k = (0.53, 0, 0.01). The conduction bands are as low at the zone-boundary point k = (0, 1, 0), to within 0.01 eV. Here k is in the reciprocal axes of the conventional cell.", "Spin–orbit coupling changes the gap by at most a third, and on average narrows the direct gaps by under a third of the least one, so the bands are taken not to be inverted by it.", "In our tests on compounds of Rh, Ir, Pd, Pt or Au with oxygen or a halogen, so narrow a gap in r²SCAN+rVV10 was typically 45 to 65% narrower than HSE06's, which may itself be too wide.", "Its Ce comes out tetravalent, with no moment, which is doubtful in a compound without N, O, F or Cl: in our tests Ce was trivalent in all 30 such compounds that had a gap and a measured structure, though most of their formulas ask for that. So the real crystal, if it exists, may have moments on Ce, and then a narrower gap or none, whatever the method's usual error."]}, "run_times": {"relaxation_and_ground_state": ["The learned potential PET-MAD, first guess at the structure, which DFT may not use (8 atoms): 11 s on 4 vCPUs (Intel Xeon).", "r²SCAN+rVV10 single point, 3 runs (8 atoms): from 9 s (36 k-points, spin-polarised) to 13 s (30 k-points, spin-polarised) on 4 vCPUs, summing to 32 s.", "r²SCAN+rVV10 single point, 2 runs (8 atoms, 192 k-points): 5 to 6 s each on 16 vCPUs (AMD EPYC).", "r²SCAN+rVV10 relaxation, 3 runs (8 atoms): from 10 s (180 k-points, 2 steps) to 15 s (84 k-points, 8 steps) on 16 vCPUs (Intel Xeon), summing to 36 s.", "r²SCAN+rVV10 relaxation (8 atoms, 30 k-points, 8 steps): 54 s on 4 vCPUs (Intel Xeon).", "r²SCAN+rVV10 single point with band energies (8 atoms, 96 k-points, bands at 147 k-points): 5 s on 16 vCPUs (AMD EPYC).", "r²SCAN+rVV10 single point with band energies (8 atoms, 96 k-points, bands at 21 k-points): 17 s on 4 vCPUs (Intel Xeon).", "r²SCAN+rVV10+SOC single point with band energies, 2 runs (8 atoms, 45 k-points): 11 s (with a search for the band edges over many further k-points) and 17 s (bands at 13 k-points) on 16 vCPUs (Intel Xeon).", "Together these used 29 vCPU-minutes."]}}